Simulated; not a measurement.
{"fragment": "AlH2(N(CH3)3)", "formula": "AlC3H11N", "face": "RuAl(100)", "about": "Part of a network of reactions for the thermal atomic layer deposition of RuAl on itself. The slab was cut from the crystal at rev-vdW-DF2's lattice (a = 2.993 Å), and is 8.8 Å thick, with its lowest 57% of atoms held and Al outermost. In rev-vdW-DF2 it had the lowest surface energy of 8 endings of 5 low-index faces that aren't polar, each in its smallest cell, at chemical potentials midway between those of the film's equilibria with its two neighbouring solids. In rev-vdW-DF2's tests of this slab with Cl, CO and an adatom, a finer k-mesh than the energies' moved an energy of adsorption by up to 0.02 eV (0.9%), a wider cell (where the site was the same) by 0.02 eV (0.9%), and more held layers by 0.02 eV (1.2%), where the percentages are of those energies' mean size.", "method": "Plane-wave PAW DFT. rev-vdW-DF2 made the structures and vibrations, from starts that learned potentials proposed, and r²SCAN+rVV10, optB88-vdW and RPBE are single points on those structures. optB88-vdW is close kin to rev-vdW-DF2, so their agreement shows little, and RPBE has no dispersion, so it binds large fragments too weakly. A star marks what is adsorbed. Each fragment is alone in its cell on a clean face, where a film that grows is crowded and rough. Energies are electronic, with no zero-point energy unless they say so. The slab is Al48Ru36, with its lowest 48 atoms held, in a cell of 1.07 nm² by 27.5 Å, with a dipole correction. Its k-mesh is 2×2 shifted for structures and 3×3 for energies, which are extrapolated from a Gaussian smearing of 0.2 eV. Each energy had a search for lower electronic states. rev-vdW-DF2's also tested for a magnet, and the other methods have spin only where it found one. Free molecules and solids were relaxed in rev-vdW-DF2 too, in cells and meshes of their own, and each method has one cutoff for them and the slab. Atoms count as bonded within 1.22 times the sum of their covalent radii plus 0.1 Å, and hollows of different stacking aren't told apart. Wavenumbers are with the slab held still, so by the reduced mass the stretch of a bond to one of its atoms is too low, by up to about half where that atom is much the lighter.", "search": "The learned potential PET-MAD relaxed 112 starts, which were made by docking it at random sites. It then tried 96 changes to the lowest. Another learned potential relaxed 144 more starts. DFT relaxed 5 of the proposed structures.", "known_errors": ["Against 9 binding energies of H, O and small molecules on Ru, Rh and Ir, derived from measurements, the mean absolute error was 0.33 eV (29% of the mean size) in rev-vdW-DF2, 0.49 (43%) in r²SCAN+rVV10, 0.33 (29%) in optB88-vdW and 0.29 (25%) in RPBE. In rev-vdW-DF2, all of them were too strong. RPBE's error is mostly that of NH₃ and two alkanes, which it binds too weakly or not at all. In rev-vdW-DF2, 7 differences between them of over 0.2 eV (0.61 on average) were 25% off, and 100% had the right sign. So rev-vdW-DF2 missed our pass mark (0.2 eV and 25%, with differences under 50% off and 85% right in sign). Trends between faces are barely tested. No measured case had a halogen, a precursor or a large ligand, or was on Mo or a compound.", "In all 26 whole reactions that were checked against tabulated enthalpies (of metal halides, carbonyls and RuO₄), all four methods put the way from the gaseous precursor to the film too far uphill, by a mean 1.6 to 1.9 eV a molecule (47% to 57% of the mean size). Their spread doesn't show this error, and how it's shared among the steps is unknown.", "A random 75 early fragments were searched again, about three times as hard and from another seed. In rev-vdW-DF2 that found a state over 0.1 eV lower (3% of a mean formation energy) in 6 of them, by at most 0.8 eV. The larger ones among them had had about 50 to 65 starts on PET-MAD, where later ones have 112."], "first_starts_that_became_something_else_on_PET-MAD": {"AlH(N(CH3)3)* + H*": 4, "Al(N(CH3)3)* + 2 H*": 1}, "formation_energy_eV": {"reaction": "Al(solid) + 3 CH4(g) + NH3(g) → AlH2(N(CH3)3)* + 2 H2(g)", "rev-vdW-DF2": 1.35, "r²SCAN+rVV10": 1.49, "optB88-vdW": 1.19, "RPBE": 2.85, "range": "1.66 eV, 97% of their mean size (0.30 eV without RPBE)", "signs": "agree"}, "in_rev-vdW-DF2": {"bonded": "Al to 4 Al and 1 Ru; H to 1 Al (×2)", "bonds_to_the_slab_Å": {"Al1–Ru(s)": [2.47], "Al1–Al(s)": [2.56, 2.56, 2.94, 2.94], "H15–Al(s)": [1.87], "H16–Al(s)": [1.87]}, "own_bonds_Å": {"Al1–N6": 2.07, "C2–N6": 1.49, "N6–C7": 1.49, "N6–C11": 1.49, "Al1–H15": 1.73, "Al1–H16": 1.73}, "bader_charge_e": 0.14, "bader_charges_e": {"Al1": 1.91, "C2": 0.27, "N6": -1.13, "C7": 0.28, "C11": 0.27}, "work_function_eV": {"clean": 3.36, "with_it": 2.04}, "d_band_centre_of_the_bonded_atoms_when_clean_eV": -1.24, "largest_move_of_a_slab_atom_Å": 0.38, "wavenumbers_cm-1": "42 55 61 133 159 172 245 275 289 294 304 373 411 414 498 584 658 795 964 978 985 1033 1075 1080 1103 1211 1223 1229 1349 1353 1385 1386 1422 1424 1425 1432 1449 1450 1459 2908 2912 2927 2978 2980 3016 3020 3023 3050", "structure_Å": "Al1 0.00 0.00 1.57; C2 -2.00 -0.75 3.58; H3 -2.38 0.28 3.42; H4 -2.46 -1.41 2.83; H5 -2.29 -1.09 4.59; N6 -0.53 -0.76 3.43; C7 0.09 0.09 4.47; H8 1.18 0.08 4.35; H9 -0.18 -0.29 5.47; H10 -0.27 1.12 4.36; C11 -0.03 -2.16 3.56; H12 -0.51 -2.80 2.81; H13 1.06 -2.17 3.41; H14 -0.26 -2.54 4.57; H15 -0.51 1.61 1.95; H16 1.68 0.15 1.95; Ru(s) -0.17 -0.25 -0.88; Al(s) -0.64 2.00 0.12; Al(s) 2.10 0.18 0.12; Al(s) -2.38 -0.70 0.00; Al(s) 0.27 -2.47 0.00"}, "run_times": ["a search for a fragment's poses with the learned potential PET-MAD (100 atoms): 662 s on 16 vCPUs (AMD EPYC).", "relaxations with a learned potential, and not DFT (100 atoms): 14 s on one shared H100.", "rev-vdW-DF2 relaxation of a slab, 6 runs (84 to 100 atoms): 28 to 248 s each on 16 vCPUs (AMD EPYC).", "rev-vdW-DF2 single point on a slab, with a search for lower electronic states, 3 runs (84 to 100 atoms): 16 to 379 s each on 16 vCPUs (AMD EPYC).", "r²SCAN+rVV10 single point on a slab, with a search for lower electronic states, 2 runs (84 to 100 atoms): 105 to 131 s each on 16 vCPUs (AMD EPYC).", "optB88-vdW single point on a slab, with a search for lower electronic states, 2 runs (84 to 100 atoms): 30 to 74 s each on 16 vCPUs (AMD EPYC).", "RPBE single point on a slab, with a search for lower electronic states, 2 runs (84 to 100 atoms): 25 to 54 s each on 16 vCPUs (AMD EPYC).", "rev-vdW-DF2 force constants of an adsorbate by finite differences in the DFT code, 3 runs (100 atoms): 404 to 856 s each on 16 vCPUs (AMD EPYC)."]}